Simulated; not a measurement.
{"formula": "Ba2BiIrO6", "space_group": "P-1", "property": "electric field gradients and quadrupole couplings", "method": {"name": "r²SCAN", "program": "dft", "known_error": "These runs use the DFT code's usual PAW data, as the ground state did."}, "notes": ["Spin–orbit coupling is left out, which can move the gradients at and beside Bi and Ir. In our tests it moved some heavy elements' by next to nothing, and Bi's in Bi₂Se₃ by over half.", "The gradients are those of the magnetic state, whose order, uneven filling of the orbitals or slight distortion can give a site a gradient or an asymmetry that the structure's symmetry forbids. Where it makes a site's atoms differ, the largest is given. An NQR line leaves out the hyperfine field of that order, which would split it.", "The gradient at Ir depends on how its open d shell is filled, which spin–orbit coupling, left out here, can change. In our tests on four salts of Fe with nearly degenerate d orbitals, the splittings were mostly 1.6 to 3 times too large.", "The remaining notes are on the crystal's structure and ground state.", "The crystal's structure is within 0.1 Å of space group R-3.", "The magnetic orders were compared without spin–orbit coupling, which is strong on Ir, and can change which is lowest.", "r²SCAN can choose the wrong magnetic order, or give one to a crystal that really has none."], "caution": "The crystal's structure or ground state is in some doubt; see the notes after the results.", "values": {"sites": {"Ba": {"Vzz_1e21_V_per_m2": -1.49, "asymmetry": 0.47, "isotope": "137Ba", "quadrupole_coupling_size_MHz": 8.53, "highest_NQR_line_MHz": 4.42}, "Bi": {"Vzz_1e21_V_per_m2": 2.45, "asymmetry": 0.36, "Vzz_axis": "towards a neighbouring O", "isotope": "209Bi", "quadrupole_coupling_size_MHz": 25.1, "highest_NQR_line_MHz": 4.13}, "Ir": {"Vzz_1e21_V_per_m2": -31.5, "asymmetry": 0.3, "isotope": "191Ir", "quadrupole_coupling_size_MHz": 622, "highest_NQR_line_MHz": 316}, "O1": {"Vzz_1e21_V_per_m2": 9.3, "asymmetry": 0.2, "isotope": "17O", "quadrupole_coupling_size_MHz": 5.76, "highest_NQR_line_MHz": 1.71}, "O2": {"Vzz_1e21_V_per_m2": 9.74, "asymmetry": 0.26, "isotope": "17O", "quadrupole_coupling_size_MHz": 6.03, "highest_NQR_line_MHz": 1.79}, "O3": {"Vzz_1e21_V_per_m2": 9.61, "asymmetry": 0.25, "isotope": "17O", "quadrupole_coupling_size_MHz": 5.95, "highest_NQR_line_MHz": 1.76}}}, "structure": {"cell": {"a": 5.953, "b": 5.959, "c": 5.962, "alpha": 60.95, "beta": 60.95, "gamma": 60.96}, "sites": [["Ba", "2i", 0.2514, 0.2514, 0.2515], ["Bi", "1a", 0, 0, 0], ["Ir", "1h", 0.5, 0.5, 0.5], ["O", "2i", 0.2287, 0.3105, 0.7302], ["O", "2i", 0.2651, 0.7761, 0.687], ["O", "2i", 0.3132, 0.7272, 0.2241]], "relaxed_in": "r²SCAN", "starting_structure": "a calculated one from the Materials Project"}, "ground_state": {"method": "r²SCAN", "program": "dft", "energy_above_hull_meV_per_atom": 20, "magnetic_order": "antiferromagnetic"}, "notes_on_the_results": {"notes": ["The gradients are for atoms at rest. Vzz is the tensor's principal value of largest size. A coupling is the size of eQVzz/h, for the isotope's tabulated quadrupole moment Q (Stone, IAEA, INDC(NDS)-0833, 2021, and for Bi arXiv:2503.19488). A site's number counts its element's sites in the structure's order.", "By Löwdin's projections in the DFT code, Bi's p orbital along the axis of Vzz holds 0.52 electrons, and the two across it 0.53 each on average. These counts move charge from anions to cations, so they compare only between sites with like neighbours, and to about 0.03 electron. In our tests an imbalance of under 0.2 electron followed the gradient poorly.", "The gradient at Ir is less sure than the known error says.", "The remaining notes are on the crystal's structure and ground state.", "Without a U, the gap in r²SCAN of a compound with moments on an open d shell can be several times too narrow.", "We don't give the ground state's band gap and the band gap with spin–orbit coupling, which are in doubt."]}, "run_times": {"this_property": ["r²SCAN single point with electric field gradients (20 atoms, 288 k-points, spin-polarised): 3.6 min on 16 vCPUs (Intel Xeon).", "r²SCAN single point (20 atoms, 288 k-points, spin-polarised): 87 s on 16 vCPUs (AMD EPYC).", "Together these used 81 vCPU-minutes."]}}